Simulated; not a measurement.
{"material": "amorphous Al₀.₉Si₀.₁O₀.₉₄N₀.₄ on 4H-SiC", "family": "amorphous insulators on GaN and silicon carbide", "design": {"channel": "4H-SiC", "host": "Al", "guest": "Si", "share": 0.1, "nitrogen": 0.3}, "what": "one periodic stack of amorphous Al₀.₉Si₀.₁O₀.₉₄N₀.₄ and 4H-SiC(0001), with two interfaces", "formula": "Al46C120H24N24O55Si125", "method": "Quenched from the melt with the learned potential PET-MAD, and partly relaxed in r²SCAN with the channel's inner planes held. The barriers use this stack's line-up, HSE06 edges for the channel, and dielectric-dependent PBE0 edges for the vibrating glass. The channel is two mirrored halves, whose backs are capped with hydrogen and face each other across a gap.", "check_against_measurements": {"summary": "Barriers for holes were compared with 18 photoemission values from three groups, mostly of simple oxides on GaN. A change of insulator within one group's values was 0.63 eV off, against 1.03 eV for predicting no change, but among the metal oxides alone it was hardly better than predicting no change. Barriers for electrons failed the same check (1.6 eV off, no better than no change), and oxynitrides, the interface's own dipole and the other properties are unchecked.", "properties": {"barrier for holes": {"bar": "missed, with an error in a change of 0.63 eV, where 0.5 was allowed and predicting no change gives 1.03", "least_change_taken_as_resolved": "0.65 eV"}}, "failed": {"barrier for electrons": "an error in a change of 1.63 eV, against a bar of 0.50 and 1.60 for predicting no change"}}, "known_limit": "Against 12 measured cases on GaN and SiC, ten of this method's conduction edges were within about 0.8 eV, as often high as low. MgO's was about 3 eV too low, and that of an oxide of Al and Ti 1.5 eV too high. So a change in the barrier for electrons between insulators was no better than predicting none.", "caveats": ["By our own rule, a cell is partly crystallised if its cations' strongest Bragg peak is over half a perfect crystal's. Glassy ones have 0.15 to 0.4 of it, and some lie between.", "The hybrid's gaps of these glasses can miss those of real films by about 2 eV either way. Silica's is 9.9 eV against a measured 8.9 (Afanas'ev and Stesmans, 2000), and MgO's barriers on GaN are 2.3 eV for holes and 0.1 for electrons, against a measured 1.2 and 2.8 (Supardan and colleagues, 2019)."], "against_photoemission": "This very pair wasn't compared. In the check's Al₂O₃ on 4H-SiC, the insulator's conduction edge over the channel's valence edge is 0.82 eV below one group's measured value, and the barrier for holes is 0.71 eV above one group's measured value. Nitrogen moves the valence edge, and this design may miss by another amount.", "quench_ps": 13.8, "partly_crystallised": false, "strongest_bragg_peak_of_the_cations": 0.215, "barriers_ev": {"electrons": 0.989, "holes": 1.483}, "r2scan_gap_at_one_k_point_ev": 2.103, "largest_force_left_ev_angstrom": 0.07, "structure_from_learned_potential": {"lattice_angstrom": [[9.228, 5.328, 0.0], [-9.228, 5.328, 0.0], [0.0, 0.0, 44.821]], "sites_fractional": [["Si", 0.0022, 0.5048, 0.6103], ["Si", 0.1649, 0.8383, 0.6128], ["Si", 0.002, 0.0048, 0.6106], ["Si", 0.1642, 0.3378, 0.6112], ["Si", 0.3346, 0.674, 0.6123], ["Si", 0.3324, 0.1754, 0.6105], ["Si", 0.499, 0.5076, 0.6107], ["Si", 0.6636, 0.8361, 0.6128], ["Si", 0.5049, 0.0089, 0.6145], ["Si", 0.6635, 0.3388, 0.6123], ["Si", 0.8344, 0.6736, 0.6131], ["Si", 0.8343, 0.1764, 0.6121], ["C", 0.1663, 0.6727, 0.5976], ["C", 0.3343, 0.0055, 0.5989], ["C", 0.1656, 0.1719, 0.5967], ["C", 0.3307, 0.5051, 0.5976], ["C", 0.5002, 0.8401, 0.5981], ["C", 0.4988, 0.3385, 0.5965], ["C", 0.6684, 0.6722, 0.5976], ["C", 0.834, 0.006, 0.5992], ["C", 0.6676, 0.1726, 0.5982], ["C", 0.834, 0.5049, 0.5988], ["C", 0.0004, 0.8384, 0.5974], ["C", 0.0, 0.3385, 0.5966], ["Si", 0.1667, 0.6681, 0.5554], ["Si", 0.3338, 0.0007, 0.5561], ["Si", 0.1666, 0.1676, 0.5548], ["Si", 0.3327, 0.5009, 0.5555], ["Si", 0.5, 0.8347, 0.556], ["Si", 0.4998, 0.3339, 0.5551], ["Si", 0.6672, 0.6677, 0.5556], ["Si", 0.8331, 0.0009, 0.5559], ["Si", 0.6665, 0.1673, 0.5559], ["Si", 0.8333, 0.5009, 0.5558], ["Si", 0.0002, 0.8342, 0.5554], ["Si", 1.0, 0.3342, 0.5549], ["C", 0.1667, 0.5, 0.5413], ["C", 0.3333, 0.8333, 0.5413], ["C", 0.1667, 1.0, 0.5413], ["C", 0.3333, 0.3333, 0.5413], ["C", 0.5, 0.6667, 0.5413], ["C", 0.5, 0.1667, 0.5413], ["C", 0.6667, 0.5, 0.5413], ["C", 0.8333, 0.8333, 0.5413], ["C", 0.6667, 1.0, 0.5413], ["C", 0.8333, 0.3333, 0.5413], ["C", 0.0, 0.6667, 0.5413], ["C", 0.0, 0.1667, 0.5413], ["Si", 0.1667, 0.5, 0.4991], ["Si", 0.3333, 0.8333, 0.4991], ["Si", 0.1667, 1.0, 0.4991], ["Si", 0.3333, 0.3333, 0.4991], ["Si", 0.5, 0.6667, 0.4991], ["Si", 0.5, 0.1667, 0.4991], ["Si", 0.6667, 0.5, 0.4991], ["Si", 0.8333, 0.8333, 0.4991], ["Si", 0.6667, 1.0, 0.4991], ["Si", 0.8333, 0.3333, 0.4991], ["Si", 0.0, 0.6667, 0.4991], ["Si", 0.0, 0.1667, 0.4991], ["C", 0.1667, 0.6667, 0.485], ["C", 0.3333, 0.0, 0.485], ["C", 0.1667, 0.1667, 0.485], ["C", 0.3333, 0.5, 0.485], ["C", 0.5, 0.8333, 0.485], ["C", 0.5, 0.3333, 0.485], ["C", 0.6667, 0.6667, 0.485], ["C", 0.8333, 0.0, 0.485], ["C", 0.6667, 0.1667, 0.485], ["C", 0.8333, 0.5, 0.485], ["C", 0.0, 0.8333, 0.485], ["C", 0.0, 0.3333, 0.485], ["Si", 0.1667, 0.6667, 0.4429], ["Si", 0.3333, 0.0, 0.4429], ["Si", 0.1667, 0.1667, 0.4429], ["Si", 0.3333, 0.5, 0.4429], ["Si", 0.5, 0.8333, 0.4429], ["Si", 0.5, 0.3333, 0.4429], ["Si", 0.6667, 0.6667, 0.4429], ["Si", 0.8333, 0.0, 0.4429], ["Si", 0.6667, 0.1667, 0.4429], ["Si", 0.8333, 0.5, 0.4429], ["Si", 0.0, 0.8333, 0.4429], ["Si", 0.0, 0.3333, 0.4429], ["C", 1.0, 0.5, 0.429], ["C", 0.1667, 0.8333, 0.429], ["C", 0.0, 0.0, 0.429], ["C", 0.1667, 0.3333, 0.429], ["C", 0.3333, 0.6667, 0.429], ["C", 0.3333, 0.1667, 0.429], ["C", 0.5, 0.5, 0.429], ["C", 0.6667, 0.8333, 0.429], ["C", 0.5, 1.0, 0.429], ["C", 0.6667, 0.3333, 0.429], ["C", 0.8333, 0.6667, 0.429], ["C", 0.8333, 0.1667, 0.429], ["Si", 1.0, 0.5, 0.3867], ["Si", 0.1667, 0.8333, 0.3867], ["Si", 0.0, 0.0, 0.3867], ["Si", 0.1667, 0.3333, 0.3867], ["Si", 0.3333, 0.6667, 0.3867], ["Si", 0.3333, 0.1667, 0.3867], ["Si", 0.5, 0.5, 0.3867], ["Si", 0.6667, 0.8333, 0.3867], ["Si", 0.5, 1.0, 0.3867], ["Si", 0.6667, 0.3333, 0.3867], ["Si", 0.8333, 0.6667, 0.3867], ["Si", 0.8333, 0.1667, 0.3867], ["C", 0.1667, 0.6667, 0.3726], ["C", 0.3333, 0.0, 0.3726], ["C", 0.1667, 0.1667, 0.3726], ["C", 0.3333, 0.5, 0.3726], ["C", 0.5, 0.8333, 0.3726], ["C", 0.5, 0.3333, 0.3726], ["C", 0.6667, 0.6667, 0.3726], ["C", 0.8333, 0.0, 0.3726], ["C", 0.6667, 0.1667, 0.3726], ["C", 0.8333, 0.5, 0.3726], ["C", 0.0, 0.8333, 0.3726], ["C", 0.0, 0.3333, 0.3726], ["H", 0.1667, 0.6667, 0.3488], ["H", 0.3333, 0.0, 0.3488], ["H", 0.1667, 0.1667, 0.3488], ["H", 0.3333, 0.5, 0.3488], ["H", 0.5, 0.8333, 0.3488], ["H", 0.5, 0.3333, 0.3488], ["H", 0.6667, 0.6667, 0.3488], ["H", 0.8333, 0.0, 0.3488], ["H", 0.6667, 0.1667, 0.3488], ["H", 0.8333, 0.5, 0.3488], ["H", 0.0, 0.8333, 0.3488], ["H", 0.0, 0.3333, 0.3488], ["Si", 0.0097, 0.4985, 0.9975], ["Si", 0.1661, 0.8314, 0.0019], ["Si", 0.0, 0.003, 0.001], ["Si", 0.1701, 0.3325, 0.0029], ["Si", 0.3461, 0.673, 0.9984], ["Si", 0.3325, 0.1706, 0.0038], ["Si", 0.5015, 0.4996, 0.9999], ["Si", 0.6725, 0.8475, 0.9988], ["Si", 0.4979, 0.0069, 0.999], ["Si", 0.673, 0.3377, 0.0002], ["Si", 0.8387, 0.6641, 0.998], ["Si", 0.8403, 0.172, 0.0004], ["C", 0.174, 0.668, 0.0128], ["C", 0.3321, 0.0013, 0.0146], ["C", 0.1658, 0.1666, 0.0164], ["C", 0.3375, 0.5035, 0.0137], ["C", 0.5041, 0.8414, 0.0133], ["C", 0.503, 0.3364, 0.0147], ["C", 0.6709, 0.6719, 0.0108], ["C", 0.8363, 0.0038, 0.0148], ["C", 0.6686, 0.1679, 0.0133], ["C", 0.8424, 0.5028, 0.0136], ["C", 0.9998, 0.8336, 0.0134], ["C", 0.0052, 0.3363, 0.0147], ["Si", 0.1679, 0.6664, 0.0557], ["Si", 0.3334, 0.9998, 0.0568], ["Si", 0.166, 0.1665, 0.0576], ["Si", 0.3343, 0.5012, 0.0562], ["Si", 0.5008, 0.8351, 0.0558], ["Si", 0.5009, 0.3344, 0.0566], ["Si", 0.6678, 0.6678, 0.0551], ["Si", 0.8333, 0.0003, 0.0565], ["Si", 0.6669, 0.1665, 0.0558], ["Si", 0.8356, 0.5007, 0.0557], ["Si", 0.9993, 0.8327, 0.0561], ["Si", 0.0004, 0.3342, 0.0565], ["C", 0.1667, 0.5, 0.0701], ["C", 0.3333, 0.8333, 0.0701], ["C", 0.1667, 1.0, 0.0701], ["C", 0.3333, 0.3333, 0.0701], ["C", 0.5, 0.6667, 0.0701], ["C", 0.5, 0.1667, 0.0701], ["C", 0.6667, 0.5, 0.0701], ["C", 0.8333, 0.8333, 0.0701], ["C", 0.6667, 1.0, 0.0701], ["C", 0.8333, 0.3333, 0.0701], ["C", 0.0, 0.6667, 0.0701], ["C", 0.0, 0.1667, 0.0701], ["Si", 0.1667, 0.5, 0.1124], ["Si", 0.3333, 0.8333, 0.1124], ["Si", 0.1667, 1.0, 0.1124], ["Si", 0.3333, 0.3333, 0.1124], ["Si", 0.5, 0.6667, 0.1124], ["Si", 0.5, 0.1667, 0.1124], ["Si", 0.6667, 0.5, 0.1124], ["Si", 0.8333, 0.8333, 0.1124], ["Si", 0.6667, 1.0, 0.1124], ["Si", 0.8333, 0.3333, 0.1124], ["Si", 0.0, 0.6667, 0.1124], ["Si", 0.0, 0.1667, 0.1124], ["C", 0.1667, 0.6667, 0.1264], ["C", 0.3333, 0.0, 0.1264], ["C", 0.1667, 0.1667, 0.1264], ["C", 0.3333, 0.5, 0.1264], ["C", 0.5, 0.8333, 0.1264], ["C", 0.5, 0.3333, 0.1264], ["C", 0.6667, 0.6667, 0.1264], ["C", 0.8333, 0.0, 0.1264], ["C", 0.6667, 0.1667, 0.1264], ["C", 0.8333, 0.5, 0.1264], ["C", 0.0, 0.8333, 0.1264], ["C", 0.0, 0.3333, 0.1264], ["Si", 0.1667, 0.6667, 0.1685], ["Si", 0.3333, 0.0, 0.1685], ["Si", 0.1667, 0.1667, 0.1685], ["Si", 0.3333, 0.5, 0.1685], ["Si", 0.5, 0.8333, 0.1685], ["Si", 0.5, 0.3333, 0.1685], ["Si", 0.6667, 0.6667, 0.1685], ["Si", 0.8333, 0.0, 0.1685], ["Si", 0.6667, 0.1667, 0.1685], ["Si", 0.8333, 0.5, 0.1685], ["Si", 0.0, 0.8333, 0.1685], ["Si", 0.0, 0.3333, 0.1685], ["C", 1.0, 0.5, 0.1825], ["C", 0.1667, 0.8333, 0.1825], ["C", 0.0, 0.0, 0.1825], ["C", 0.1667, 0.3333, 0.1825], ["C", 0.3333, 0.6667, 0.1825], ["C", 0.3333, 0.1667, 0.1825], ["C", 0.5, 0.5, 0.1825], ["C", 0.6667, 0.8333, 0.1825], ["C", 0.5, 1.0, 0.1825], ["C", 0.6667, 0.3333, 0.1825], ["C", 0.8333, 0.6667, 0.1825], ["C", 0.8333, 0.1667, 0.1825], ["Si", 1.0, 0.5, 0.2247], ["Si", 0.1667, 0.8333, 0.2247], ["Si", 0.0, 0.0, 0.2247], ["Si", 0.1667, 0.3333, 0.2247], ["Si", 0.3333, 0.6667, 0.2247], ["Si", 0.3333, 0.1667, 0.2247], ["Si", 0.5, 0.5, 0.2247], ["Si", 0.6667, 0.8333, 0.2247], ["Si", 0.5, 1.0, 0.2247], ["Si", 0.6667, 0.3333, 0.2247], ["Si", 0.8333, 0.6667, 0.2247], ["Si", 0.8333, 0.1667, 0.2247], ["C", 0.1667, 0.6667, 0.2388], ["C", 0.3333, 0.0, 0.2388], ["C", 0.1667, 0.1667, 0.2388], ["C", 0.3333, 0.5, 0.2388], ["C", 0.5, 0.8333, 0.2388], ["C", 0.5, 0.3333, 0.2388], ["C", 0.6667, 0.6667, 0.2388], ["C", 0.8333, 0.0, 0.2388], ["C", 0.6667, 0.1667, 0.2388], ["C", 0.8333, 0.5, 0.2388], ["C", 0.0, 0.8333, 0.2388], ["C", 0.0, 0.3333, 0.2388], ["H", 0.1667, 0.6667, 0.2626], ["H", 0.3333, 0.0, 0.2626], ["H", 0.1667, 0.1667, 0.2626], ["H", 0.3333, 0.5, 0.2626], ["H", 0.5, 0.8333, 0.2626], ["H", 0.5, 0.3333, 0.2626], ["H", 0.6667, 0.6667, 0.2626], ["H", 0.8333, 0.0, 0.2626], ["H", 0.6667, 0.1667, 0.2626], ["H", 0.8333, 0.5, 0.2626], ["H", 0.0, 0.8333, 0.2626], ["H", 0.0, 0.3333, 0.2626], ["O", 0.2004, 0.8429, 0.754], ["O", 0.7596, 0.6989, 0.7551], ["O", 0.4966, 0.7685, 0.7742], ["O", 0.3916, 0.6873, 0.9622], ["Al", 0.2968, 0.9998, 0.9494], ["O", 0.1288, 0.3292, 0.7519], ["O", 0.2763, 0.4742, 0.918], ["O", 0.994, 0.1619, 0.7965], ["N", 0.9078, 0.5234, 0.7437], ["N", 0.1337, 0.103, 0.8601], ["N", 0.4717, 0.0112, 0.959], ["Al", 0.405, 0.3213, 0.7706], ["Al", 0.0551, 0.906, 0.8417], ["O", 0.4393, 0.1147, 0.8746], ["Al", 0.5121, 0.2485, 0.7218], ["N", 0.1622, 0.8379, 0.6525], ["Al", 0.4671, 0.7623, 0.8691], ["Al", 0.2312, 0.983, 0.7261], ["N", 0.5387, 0.9445, 0.8514], ["Al", 0.9296, 0.3612, 0.8481], ["O", 0.3532, 0.0988, 0.8183], ["Al", 0.5053, 0.3647, 0.6635], ["Si", 0.1333, 0.7104, 0.8775], ["O", 0.2882, 0.839, 0.8071], ["Al", 0.1055, 0.3923, 0.9398], ["N", 0.4989, 0.3877, 0.7028], ["O", 0.4504, 0.3536, 0.8539], ["O", 0.0255, 0.4988, 0.6485], ["N", 0.8407, 0.1441, 0.8576], ["O", 0.8797, 0.5723, 0.799], ["O", 0.8325, 0.8655, 0.6933], ["O", 0.4933, 0.5032, 0.6465], ["O", 0.0281, 0.0132, 0.6488], ["O", 0.0218, 0.5806, 0.854], ["O", 0.9996, 0.0179, 0.9644], ["N", 0.2803, 0.6995, 0.8843], ["O", 0.187, 0.6035, 0.7614], ["Al", 0.639, 0.4686, 0.9398], ["Al", 0.4519, 0.4895, 0.8293], ["Al", 0.5776, 0.6644, 0.7708], ["O", 0.79, 0.9106, 0.8116], ["Al", 0.3704, 0.9555, 0.8394], ["O", 0.2176, 0.0541, 0.9205], ["O", 0.0824, 0.366, 0.8699], ["Al", 0.7112, 0.0103, 0.8289], ["N", 0.6109, 0.5976, 0.8074], ["O", 0.5914, 0.3252, 0.9115], ["N", 0.0076, 0.3995, 0.8061], ["N", 0.1337, 0.3099, 0.6499], ["Al", 0.8388, 0.3404, 0.7225], ["Al", 0.1506, 0.1525, 0.9445], ["O", 0.0367, 0.6927, 0.9075], ["O", 0.6624, 0.2324, 0.7048], ["O", 0.8621, 0.1827, 0.9647], ["O", 0.3038, 0.1544, 0.9672], ["Al", 0.757, 0.5274, 0.7666], ["Al", 0.6123, 0.1666, 0.7732], ["Al", 0.1593, 0.4831, 0.7239], ["Al", 0.7015, 0.7749, 0.9008], ["Al", 0.1188, 0.168, 0.7369], ["Al", 0.2506, 0.0473, 0.8828], ["Al", 0.6704, 0.0883, 0.878], ["N", 0.7526, 0.3725, 0.8544], ["O", 0.8527, 0.6498, 0.9608], ["O", 0.1597, 0.829, 0.9638], ["Al", 0.352, 0.801, 0.7725], ["N", 0.32, 0.1833, 0.6505], ["N", 0.0397, 0.5054, 0.959], ["O", 0.7019, 0.1304, 0.8037], ["Al", 0.5734, 0.3076, 0.8712], ["O", 0.6554, 0.8362, 0.648], ["O", 0.8487, 0.9375, 0.9095], ["N", 0.3961, 0.0553, 0.7031], ["O", 0.1408, 0.1478, 0.6989], ["N", 0.5004, 0.0293, 0.6523], ["Al", 0.1452, 0.3464, 0.7918], ["Al", 0.1772, 0.6756, 0.6653], ["Al", 0.0101, 0.1707, 0.8764], ["O", 0.6239, 0.6022, 0.9176], ["O", 0.8483, 0.2093, 0.6487], ["Al", 0.6541, 0.8311, 0.6864], ["O", 0.4477, 0.0113, 0.7681], ["Al", 0.4508, 0.595, 0.9351], ["O", 0.8807, 0.742, 0.8459], ["O", 0.3904, 0.5733, 0.8549], ["N", 0.0436, 0.8381, 0.7111], ["O", 0.5674, 0.6819, 0.7101], ["Al", 0.843, 0.0562, 0.9364], ["O", 0.6206, 0.9649, 0.7009], ["O", 0.8535, 0.6936, 0.6489], ["O", 0.1752, 0.3159, 0.966], ["O", 0.6807, 0.8905, 0.9623], ["O", 0.6462, 0.3469, 0.6479], ["N", 0.9896, 0.3531, 0.7018], ["Al", 0.9497, 0.9863, 0.7885], ["Si", 0.9963, 0.3363, 0.6652], ["Al", 0.2451, 0.5164, 0.8803], ["N", 0.6711, 0.3451, 0.9633], ["Al", 0.293, 0.2133, 0.8335], ["O", 0.6531, 0.7731, 0.8634], ["Al", 0.5442, 0.9025, 0.9393], ["O", 0.3231, 0.6769, 0.6482], ["N", 0.3075, 0.346, 0.8052], ["Al", 0.8814, 0.8355, 0.7283], ["Al", 0.0692, 0.6953, 0.7286], ["O", 0.7873, 0.2248, 0.7545], ["N", 0.1878, 0.8775, 0.862], ["Si", 0.1612, 0.1766, 0.6637], ["O", 0.4555, 0.4941, 0.7525], ["Al", 0.0132, 0.5383, 0.7805], ["Al", 0.9694, 0.8391, 0.672], ["Si", 0.5591, 0.0631, 0.6887], ["Al", 0.8576, 0.5602, 0.8385], ["N", 0.5857, 0.3258, 0.7634], ["Al", 0.7272, 0.7443, 0.8309], ["O", 0.036, 0.2047, 0.9194], ["O", 0.497, 0.4908, 0.9626], ["Al", 0.0154, 0.6563, 0.9447], ["O", 0.9526, 0.9998, 0.7494], ["N", 0.2645, 0.1357, 0.7542], ["O", 0.2977, 0.4773, 0.7058], ["O", 0.5281, 0.7689, 0.912], ["N", 0.6773, 0.0787, 0.9182], ["O", 0.1668, 0.6472, 0.7039], ["Al", 0.3277, 0.0154, 0.6633], ["Si", 0.4565, 0.5121, 0.7143], ["Al", 0.6244, 0.2024, 0.9367], ["Al", 0.2663, 0.9859, 0.7848], ["Al", 0.8758, 0.2291, 0.7875], ["O", 0.0732, 0.9379, 0.8026]]}, "structure_after_r2scan": {"lattice_angstrom": [[9.228, 5.328, 0.0], [-9.228, 5.328, 0.0], [0.0, 0.0, 44.821]], "sites_fractional": [["Si", 0.9997, 0.4973, 0.6102], ["Si", 0.1615, 0.8303, 0.6126], ["Si", 0.9987, 0.9975, 0.6103], ["Si", 0.1622, 0.3305, 0.6112], ["Si", 0.3329, 0.6678, 0.6123], ["Si", 0.3301, 0.1683, 0.6102], ["Si", 0.4977, 0.5013, 0.611], ["Si", 0.6617, 0.8293, 0.6127], ["Si", 0.5026, 0.0018, 0.6139], ["Si", 0.6623, 0.3328, 0.6119], ["Si", 0.832, 0.6664, 0.6124], ["Si", 0.8315, 0.1696, 0.6114], ["C", 0.1643, 0.6663, 0.5977], ["C", 0.3318, 0.9991, 0.5989], ["C", 0.1635, 0.1656, 0.5967], ["C", 0.3296, 0.4995, 0.5979], ["C", 0.4987, 0.8343, 0.5981], ["C", 0.4969, 0.333, 0.5966], ["C", 0.6661, 0.6662, 0.5975], ["C", 0.8316, 0.0001, 0.5991], ["C", 0.6653, 0.167, 0.5979], ["C", 0.8325, 0.4988, 0.5985], ["C", 0.9983, 0.8324, 0.5972], ["C", 0.9986, 0.3325, 0.5965], ["Si", 0.1662, 0.6669, 0.5554], ["Si", 0.3332, 0.9995, 0.556], ["Si", 0.1663, 0.1667, 0.5548], ["Si", 0.3325, 0.5, 0.5556], ["Si", 0.4997, 0.8336, 0.5559], ["Si", 0.4994, 0.333, 0.5551], ["Si", 0.6666, 0.6666, 0.5556], ["Si", 0.8327, 0.9998, 0.5559], ["Si", 0.666, 0.1663, 0.5557], ["Si", 0.833, 0.4997, 0.5557], ["Si", 0.9998, 0.833, 0.5553], ["Si", 0.9999, 0.3333, 0.5548], ["C", 0.1667, 0.5, 0.5413], ["C", 0.3333, 0.8333, 0.5413], ["C", 0.1667, 1.0, 0.5413], ["C", 0.3333, 0.3333, 0.5413], ["C", 0.5, 0.6667, 0.5413], ["C", 0.5, 0.1667, 0.5413], ["C", 0.6667, 0.5, 0.5413], ["C", 0.8333, 0.8333, 0.5413], ["C", 0.6667, 1.0, 0.5413], ["C", 0.8333, 0.3333, 0.5413], ["C", 0.0, 0.6667, 0.5413], ["C", 0.0, 0.1667, 0.5413], ["Si", 0.1667, 0.5, 0.4991], ["Si", 0.3333, 0.8333, 0.4991], ["Si", 0.1667, 1.0, 0.4991], ["Si", 0.3333, 0.3333, 0.4991], ["Si", 0.5, 0.6667, 0.4991], ["Si", 0.5, 0.1667, 0.4991], ["Si", 0.6667, 0.5, 0.4991], ["Si", 0.8333, 0.8333, 0.4991], ["Si", 0.6667, 1.0, 0.4991], ["Si", 0.8333, 0.3333, 0.4991], ["Si", 0.0, 0.6667, 0.4991], ["Si", 0.0, 0.1667, 0.4991], ["C", 0.1667, 0.6667, 0.485], ["C", 0.3333, 0.0, 0.485], ["C", 0.1667, 0.1667, 0.485], ["C", 0.3333, 0.5, 0.485], ["C", 0.5, 0.8333, 0.485], ["C", 0.5, 0.3333, 0.485], ["C", 0.6667, 0.6667, 0.485], ["C", 0.8333, 0.0, 0.485], ["C", 0.6667, 0.1667, 0.485], ["C", 0.8333, 0.5, 0.485], ["C", 0.0, 0.8333, 0.485], ["C", 0.0, 0.3333, 0.485], ["Si", 0.1667, 0.6667, 0.4429], ["Si", 0.3333, 0.0, 0.4429], ["Si", 0.1667, 0.1667, 0.4429], ["Si", 0.3333, 0.5, 0.4429], ["Si", 0.5, 0.8333, 0.4429], ["Si", 0.5, 0.3333, 0.4429], ["Si", 0.6667, 0.6667, 0.4429], ["Si", 0.8333, 0.0, 0.4429], ["Si", 0.6667, 0.1667, 0.4429], ["Si", 0.8333, 0.5, 0.4429], ["Si", 0.0, 0.8333, 0.4429], ["Si", 0.0, 0.3333, 0.4429], ["C", 1.0, 0.5, 0.429], ["C", 0.1667, 0.8333, 0.429], ["C", 0.0, 0.0, 0.429], ["C", 0.1667, 0.3333, 0.429], ["C", 0.3333, 0.6667, 0.429], ["C", 0.3333, 0.1667, 0.429], ["C", 0.5, 0.5, 0.429], ["C", 0.6667, 0.8333, 0.429], ["C", 0.5, 1.0, 0.429], ["C", 0.6667, 0.3333, 0.429], ["C", 0.8333, 0.6667, 0.429], ["C", 0.8333, 0.1667, 0.429], ["Si", 1.0, 0.5, 0.3867], ["Si", 0.1667, 0.8333, 0.3867], ["Si", 0.0, 0.0, 0.3867], ["Si", 0.1667, 0.3333, 0.3867], ["Si", 0.3333, 0.6667, 0.3867], ["Si", 0.3333, 0.1667, 0.3867], ["Si", 0.5, 0.5, 0.3867], ["Si", 0.6667, 0.8333, 0.3867], ["Si", 0.5, 1.0, 0.3867], ["Si", 0.6667, 0.3333, 0.3867], ["Si", 0.8333, 0.6667, 0.3867], ["Si", 0.8333, 0.1667, 0.3867], ["C", 0.1667, 0.6667, 0.3726], ["C", 0.3333, 0.0, 0.3726], ["C", 0.1667, 0.1667, 0.3726], ["C", 0.3333, 0.5, 0.3726], ["C", 0.5, 0.8333, 0.3726], ["C", 0.5, 0.3333, 0.3726], ["C", 0.6667, 0.6667, 0.3726], ["C", 0.8333, 0.0, 0.3726], ["C", 0.6667, 0.1667, 0.3726], ["C", 0.8333, 0.5, 0.3726], ["C", 0.0, 0.8333, 0.3726], ["C", 0.0, 0.3333, 0.3726], ["H", 0.1667, 0.6667, 0.3488], ["H", 0.3333, 0.0, 0.3488], ["H", 0.1667, 0.1667, 0.3488], ["H", 0.3333, 0.5, 0.3488], ["H", 0.5, 0.8333, 0.3488], ["H", 0.5, 0.3333, 0.3488], ["H", 0.6667, 0.6667, 0.3488], ["H", 0.8333, 0.0, 0.3488], ["H", 0.6667, 0.1667, 0.3488], ["H", 0.8333, 0.5, 0.3488], ["H", 0.0, 0.8333, 0.3488], ["H", 0.0, 0.3333, 0.3488], ["Si", 0.0083, 0.4944, 0.9977], ["Si", 0.1642, 0.8276, 0.0014], ["Si", 0.9972, 0.9986, 0.0011], ["Si", 0.168, 0.328, 0.0029], ["Si", 0.3427, 0.6687, 0.9983], ["Si", 0.3303, 0.1671, 0.003], ["Si", 0.4989, 0.4965, 0.9999], ["Si", 0.6704, 0.8441, 0.998], ["Si", 0.4965, 0.0031, 0.9985], ["Si", 0.6728, 0.337, 0.9988], ["Si", 0.8396, 0.6634, 0.9979], ["Si", 0.8385, 0.169, 0.0001], ["C", 0.1721, 0.6652, 0.013], ["C", 0.3312, 0.9986, 0.0141], ["C", 0.1648, 0.163, 0.0163], ["C", 0.3351, 0.4999, 0.0137], ["C", 0.5024, 0.8381, 0.0129], ["C", 0.5016, 0.3332, 0.0141], ["C", 0.6694, 0.6695, 0.0102], ["C", 0.8336, 0.0005, 0.0146], ["C", 0.6674, 0.1664, 0.0126], ["C", 0.8402, 0.5, 0.0135], ["C", 0.9998, 0.832, 0.0138], ["C", 0.0034, 0.3321, 0.0148], ["Si", 0.1675, 0.6659, 0.0557], ["Si", 0.3331, 0.9993, 0.0565], ["Si", 0.1658, 0.1657, 0.0574], ["Si", 0.3336, 0.5004, 0.0562], ["Si", 0.5006, 0.8348, 0.0556], ["Si", 0.5006, 0.3337, 0.0562], ["Si", 0.6676, 0.6676, 0.0549], ["Si", 0.8328, 0.9998, 0.0563], ["Si", 0.6666, 0.1663, 0.0555], ["Si", 0.8351, 0.4999, 0.0555], ["Si", 0.9995, 0.8326, 0.0561], ["Si", 0.0, 0.3335, 0.0565], ["C", 0.1667, 0.5, 0.0701], ["C", 0.3333, 0.8333, 0.0701], ["C", 0.1667, 1.0, 0.0701], ["C", 0.3333, 0.3333, 0.0701], ["C", 0.5, 0.6667, 0.0701], ["C", 0.5, 0.1667, 0.0701], ["C", 0.6667, 0.5, 0.0701], ["C", 0.8333, 0.8333, 0.0701], ["C", 0.6667, 1.0, 0.0701], ["C", 0.8333, 0.3333, 0.0701], ["C", 0.0, 0.6667, 0.0701], ["C", 0.0, 0.1667, 0.0701], ["Si", 0.1667, 0.5, 0.1124], ["Si", 0.3333, 0.8333, 0.1124], ["Si", 0.1667, 1.0, 0.1124], ["Si", 0.3333, 0.3333, 0.1124], ["Si", 0.5, 0.6667, 0.1124], ["Si", 0.5, 0.1667, 0.1124], ["Si", 0.6667, 0.5, 0.1124], ["Si", 0.8333, 0.8333, 0.1124], ["Si", 0.6667, 1.0, 0.1124], ["Si", 0.8333, 0.3333, 0.1124], ["Si", 0.0, 0.6667, 0.1124], ["Si", 0.0, 0.1667, 0.1124], ["C", 0.1667, 0.6667, 0.1264], ["C", 0.3333, 0.0, 0.1264], ["C", 0.1667, 0.1667, 0.1264], ["C", 0.3333, 0.5, 0.1264], ["C", 0.5, 0.8333, 0.1264], ["C", 0.5, 0.3333, 0.1264], ["C", 0.6667, 0.6667, 0.1264], ["C", 0.8333, 0.0, 0.1264], ["C", 0.6667, 0.1667, 0.1264], ["C", 0.8333, 0.5, 0.1264], ["C", 0.0, 0.8333, 0.1264], ["C", 0.0, 0.3333, 0.1264], ["Si", 0.1667, 0.6667, 0.1685], ["Si", 0.3333, 0.0, 0.1685], ["Si", 0.1667, 0.1667, 0.1685], ["Si", 0.3333, 0.5, 0.1685], ["Si", 0.5, 0.8333, 0.1685], ["Si", 0.5, 0.3333, 0.1685], ["Si", 0.6667, 0.6667, 0.1685], ["Si", 0.8333, 0.0, 0.1685], ["Si", 0.6667, 0.1667, 0.1685], ["Si", 0.8333, 0.5, 0.1685], ["Si", 0.0, 0.8333, 0.1685], ["Si", 0.0, 0.3333, 0.1685], ["C", 1.0, 0.5, 0.1825], ["C", 0.1667, 0.8333, 0.1825], ["C", 0.0, 0.0, 0.1825], ["C", 0.1667, 0.3333, 0.1825], ["C", 0.3333, 0.6667, 0.1825], ["C", 0.3333, 0.1667, 0.1825], ["C", 0.5, 0.5, 0.1825], ["C", 0.6667, 0.8333, 0.1825], ["C", 0.5, 1.0, 0.1825], ["C", 0.6667, 0.3333, 0.1825], ["C", 0.8333, 0.6667, 0.1825], ["C", 0.8333, 0.1667, 0.1825], ["Si", 1.0, 0.5, 0.2247], ["Si", 0.1667, 0.8333, 0.2247], ["Si", 0.0, 0.0, 0.2247], ["Si", 0.1667, 0.3333, 0.2247], ["Si", 0.3333, 0.6667, 0.2247], ["Si", 0.3333, 0.1667, 0.2247], ["Si", 0.5, 0.5, 0.2247], ["Si", 0.6667, 0.8333, 0.2247], ["Si", 0.5, 1.0, 0.2247], ["Si", 0.6667, 0.3333, 0.2247], ["Si", 0.8333, 0.6667, 0.2247], ["Si", 0.8333, 0.1667, 0.2247], ["C", 0.1667, 0.6667, 0.2388], ["C", 0.3333, 0.0, 0.2388], ["C", 0.1667, 0.1667, 0.2388], ["C", 0.3333, 0.5, 0.2388], ["C", 0.5, 0.8333, 0.2388], ["C", 0.5, 0.3333, 0.2388], ["C", 0.6667, 0.6667, 0.2388], ["C", 0.8333, 0.0, 0.2388], ["C", 0.6667, 0.1667, 0.2388], ["C", 0.8333, 0.5, 0.2388], ["C", 0.0, 0.8333, 0.2388], ["C", 0.0, 0.3333, 0.2388], ["H", 0.1667, 0.6667, 0.2626], ["H", 0.3333, 0.0, 0.2626], ["H", 0.1667, 0.1667, 0.2626], ["H", 0.3333, 0.5, 0.2626], ["H", 0.5, 0.8333, 0.2626], ["H", 0.5, 0.3333, 0.2626], ["H", 0.6667, 0.6667, 0.2626], ["H", 0.8333, 0.0, 0.2626], ["H", 0.6667, 0.1667, 0.2626], ["H", 0.8333, 0.5, 0.2626], ["H", 0.0, 0.8333, 0.2626], ["H", 0.0, 0.3333, 0.2626], ["O", 0.1855, 0.8025, 0.7542], ["O", 0.744, 0.6572, 0.7564], ["O", 0.4768, 0.7234, 0.7754], ["O", 0.3856, 0.6795, 0.9623], ["Al", 0.2929, 0.9933, 0.9489], ["O", 0.1147, 0.2882, 0.7501], ["O", 0.2719, 0.4561, 0.9188], ["O", 0.9815, 0.118, 0.7952], ["N", 0.8924, 0.489, 0.7444], ["N", 0.0921, 0.04, 0.8589], ["N", 0.4701, 0.0065, 0.9582], ["Al", 0.3868, 0.2764, 0.7706], ["Al", 0.0206, 0.8449, 0.8404], ["O", 0.3878, 0.0627, 0.8757], ["Al", 0.5052, 0.2202, 0.7211], ["N", 0.1568, 0.8259, 0.6525], ["Al", 0.4547, 0.7426, 0.869], ["Al", 0.2208, 0.9454, 0.7267], ["N", 0.5249, 0.9269, 0.8525], ["Al", 0.9602, 0.3242, 0.8454], ["O", 0.3235, 0.0554, 0.8185], ["Al", 0.5018, 0.3502, 0.6631], ["Si", 0.1066, 0.658, 0.8771], ["O", 0.2695, 0.7983, 0.808], ["Al", 0.0978, 0.3803, 0.9406], ["N", 0.4942, 0.3623, 0.7028], ["O", 0.4008, 0.3057, 0.8562], ["O", 0.023, 0.4873, 0.6485], ["N", 0.8368, 0.123, 0.8561], ["O", 0.8456, 0.5002, 0.8014], ["O", 0.8241, 0.8383, 0.6931], ["O", 0.4915, 0.4911, 0.6468], ["O", 0.0238, 0.0005, 0.6484], ["O", 0.984, 0.508, 0.8566], ["O", 0.9916, 0.0085, 0.9645], ["N", 0.2587, 0.6547, 0.8816], ["O", 0.1696, 0.562, 0.7612], ["Al", 0.6058, 0.4419, 0.9386], ["Al", 0.4275, 0.4453, 0.8297], ["Al", 0.5612, 0.6222, 0.7723], ["O", 0.7736, 0.8674, 0.8123], ["Al", 0.3477, 0.9193, 0.8407], ["O", 0.193, 0.027, 0.9209], ["O", 0.1, 0.3199, 0.8668], ["Al", 0.695, 0.9693, 0.8314], ["N", 0.59, 0.5505, 0.8085], ["O", 0.5342, 0.2848, 0.9141], ["N", 0.9996, 0.3571, 0.8044], ["N", 0.1281, 0.2957, 0.6499], ["Al", 0.8281, 0.3076, 0.7228], ["Al", 0.1419, 0.1402, 0.9446], ["O", 0.015, 0.6512, 0.9071], ["O", 0.6537, 0.2028, 0.7044], ["O", 0.8584, 0.179, 0.9642], ["O", 0.2998, 0.148, 0.9662], ["Al", 0.7371, 0.4819, 0.7677], ["Al", 0.5966, 0.1226, 0.7732], ["Al", 0.1501, 0.452, 0.7237], ["Al", 0.6939, 0.7662, 0.9005], ["Al", 0.0989, 0.123, 0.7366], ["Al", 0.2014, 0.9864, 0.8834], ["Al", 0.6738, 0.1159, 0.874], ["N", 0.69, 0.3001, 0.8593], ["O", 0.8634, 0.6571, 0.9618], ["O", 0.1602, 0.8214, 0.9633], ["Al", 0.3352, 0.7604, 0.7737], ["N", 0.3163, 0.1717, 0.6504], ["N", 0.0384, 0.4978, 0.9595], ["O", 0.6876, 0.0817, 0.8029], ["Al", 0.5132, 0.2538, 0.8747], ["O", 0.6515, 0.822, 0.6479], ["O", 0.8443, 0.9368, 0.9069], ["N", 0.3859, 0.0278, 0.7033], ["O", 0.1313, 0.1222, 0.6984], ["N", 0.4943, 0.0156, 0.6519], ["Al", 0.1315, 0.3029, 0.7894], ["Al", 0.173, 0.6627, 0.6658], ["Al", 0.9827, 0.115, 0.8781], ["O", 0.6161, 0.5916, 0.9172], ["O", 0.8432, 0.1992, 0.6479], ["Al", 0.6453, 0.8024, 0.6861], ["O", 0.4306, 0.9684, 0.7687], ["Al", 0.4415, 0.5881, 0.9357], ["O", 0.8486, 0.6767, 0.8467], ["O", 0.3954, 0.5524, 0.8553], ["N", 0.0307, 0.8044, 0.7112], ["O", 0.564, 0.6534, 0.7108], ["Al", 0.8364, 0.0526, 0.9359], ["O", 0.6032, 0.931, 0.7004], ["O", 0.8504, 0.6803, 0.6481], ["O", 0.1683, 0.3048, 0.9663], ["O", 0.6781, 0.8877, 0.9609], ["O", 0.6438, 0.3358, 0.6476], ["N", 0.9801, 0.3298, 0.7014], ["Al", 0.9282, 0.939, 0.7879], ["Si", 0.9907, 0.3222, 0.6648], ["Al", 0.2464, 0.4796, 0.88], ["N", 0.6723, 0.3449, 0.9615], ["Al", 0.2549, 0.1632, 0.8339], ["O", 0.6497, 0.7628, 0.8628], ["Al", 0.5453, 0.9041, 0.9371], ["O", 0.3196, 0.6686, 0.6482], ["N", 0.2887, 0.3023, 0.8047], ["Al", 0.8617, 0.7927, 0.7279], ["Al", 0.0536, 0.6593, 0.7287], ["O", 0.7754, 0.19, 0.7546], ["N", 0.1541, 0.8214, 0.8611], ["Si", 0.1556, 0.1618, 0.6637], ["O", 0.442, 0.4547, 0.7531], ["Al", 0.9946, 0.495, 0.7805], ["Al", 0.9666, 0.8213, 0.6718], ["Si", 0.5477, 0.0343, 0.6882], ["Al", 0.8124, 0.4826, 0.8413], ["N", 0.5677, 0.2819, 0.7631], ["Al", 0.7059, 0.6996, 0.8317], ["O", 0.0277, 0.1921, 0.9197], ["O", 0.4864, 0.4815, 0.9626], ["Al", 0.0098, 0.6448, 0.9451], ["O", 0.9313, 0.957, 0.7489], ["N", 0.2433, 0.0915, 0.7547], ["O", 0.2934, 0.4549, 0.706], ["O", 0.5198, 0.76, 0.9115], ["N", 0.6754, 0.0792, 0.9158], ["O", 0.1586, 0.6217, 0.7039], ["Al", 0.3222, 0.0023, 0.6631], ["Si", 0.4494, 0.4834, 0.7152], ["Al", 0.6142, 0.1908, 0.9369], ["Al", 0.2453, 0.9414, 0.7853], ["Al", 0.8604, 0.1825, 0.7873], ["O", 0.0447, 0.8802, 0.8016]]}, "definitions": "The barrier for holes is the channel's valence edge less the insulator's, and that for electrons is the insulator's conduction edge less the channel's. By our own rule, the glass's valence edge passes over one filled level for every 20 anions, which in oxides usually puts it 0.2 to 0.7 eV under the highest, and with nitrogen can put it further. Its conduction edge passes over up to as many empty levels that are spread over fewer than ten atoms.", "run_times": ["r²SCAN and HSE06 on the channel's crystal (8 atoms): 8 s on 16 vCPUs (Intel Xeon).", "melt, quench and vibrations of the glass with PET-MAD, 6 runs (129 atoms): 1,399 to 3,285 s each on 4 vCPUs (AMD EPYC, Intel Xeon).", "r²SCAN relaxation of the glass in the DFT code, 6 runs (129 atoms): 130 to 382 s each on 16 vCPUs (Intel Xeon).", "levels of the glass in the DFT code, once with HSE06 and twice with dielectric-dependent PBE0, 6 runs (129 atoms): 133 to 316 s each on 16 vCPUs (AMD EPYC, Intel Xeon).", "melt and quench of the insulator on the channel with PET-MAD, 10 runs (298 atoms): 818 to 1,655 s each on 16 vCPUs (AMD EPYC, Intel Xeon).", "r²SCAN relaxation of the stack in the DFT code, 10 runs (394 atoms): 141 to 521 s each on 16 vCPUs (AMD EPYC, Intel Xeon)."]}